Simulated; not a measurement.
{"formula": "Pb2TiO4", "space_group": "Pnma", "property": "barrier to an ion's migration", "of": {"ion": "Pb", "charge": 2, "mechanism": "vacancy", "path": "the easiest"}, "method": {"name": "a search for hops in the learned potential PET-MAD, which gave no path to be calculated in r²SCAN", "program": "UPET 0.3.1 and ASE 3.30", "known_error": "For doubly charged ions in crystals without moments we have compared only four barriers with measurements, which plain r²SCAN missed by 0.1 to 0.3 eV, three of them too low."}, "notes": ["Within one search, any second potential only recalculates the energies, with no atom moved, and its figures aren't given here.", "The values leave out spin–orbit coupling.", "The remaining notes are on the crystal's structure and ground state.", "The gap in r²SCAN is typically 20 to 30% too narrow, by our tests.", "With spin–orbit coupling a gap in r²SCAN is usually too narrow, so it needn't be nearer the real one than the gap without."], "caution": "The crystal's structure or ground state is in some doubt; see the notes after the results.", "structure": {"cell": {"a": 11.866, "b": 7.437, "c": 5.643}, "sites": [["Pb", "4a", 0, 0, 0], ["Pb", "4c", 0.2194, 0.25, 0.4924], ["Ti", "4c", 0.4015, 0.25, 0.9314], ["O", "4c", 0.0416, 0.25, 0.708], ["O", "4c", 0.4111, 0.25, 0.2548], ["O", "8d", 0.1672, 0.5589, 0.2909]], "relaxed_in": "r²SCAN", "starting_structure": "a calculated one from the Alexandria database"}, "values": {"barrier_eV": null}, "ground_state": {"method": "r²SCAN", "program": "dft", "energy_above_hull_meV_per_atom": 104, "magnetic_order": "none"}, "notes_on_the_results": {"notes": ["No barrier is given, since the perfect crystal is unstable in the learned potential PET-MAD: relaxed from small random shifts, its atoms end up to 0.5 Å from their sites, and its energy falls by 10 meV per atom, which is too far for the search to follow hops between those sites. That rests on structures that the potential relaxed and DFT didn't.", "The remaining notes are on the crystal's structure and ground state.", "Another structure of this formula, one built by analogy in space group P4_2/mbc, lies 84 meV per atom below the crystal."]}, "run_times": {"this_property": ["The learned potential PET-MAD, relaxations and nudged elastic bands for a vacancy's hops, unfinished (55 atoms): 37 s on 16 vCPUs (AMD EPYC)."]}}